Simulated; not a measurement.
{"formula": "VCrInC", "space_group": "P-3m1", "property": "orbital make-up of the electronic states", "method": {"name": "r²SCAN, with Löwdin's projections of the states", "program": "our DFT code", "known_error": "In our tests on 61 crystals, our DFT code and VASP agreed within 0.05 eV on a centre and 1 point on a share nine times in ten, but another choice of orbitals often changes a share by 10 to 60% of itself, and typically moves a centre by 0.1 eV, or by 0.3 for an early metal's d and 0.7 for a metal's p."}, "notes": ["Our DFT code projects the states on free atoms' orbitals, made orthogonal by Löwdin's method, and our own script averages over energy, so counts and shares are approximate.", "A shell's centre is the mean energy of the middle 80% of its filled states, over all its element's atoms, and its marks are the means around their 10% and 90% points. Its count includes its share of the bonds, so a formally empty shell has one too.", "Energies are from the Fermi level, and states are counted down to −17 eV. A shell may have gaps between its marks, so its centre is a mean and needn't be a level. Weight in a distant band can pull a mark far out, and the centre too.", "Densities of states are of both spins, and are converged to about 5%, except beside narrow peaks and in dips. Those at the Fermi level are averaged over about 0.1 eV, so beside a steep edge they take in its tail.", "The rest of the states lies in shells that aren't named, such as most elements' outer s, or in no orbital, as between the atoms. Most metals' empty p shells aren't projected on, so their neighbours' counts and shares take in part of that weight.", "These states are calculated without spin–orbit coupling, which would split In 5p.", "The remaining notes are on the crystal's structure and ground state.", "r²SCAN puts the magnetic metals Cr, Fe and Co too low in energy beside many of their compounds, so one that has been made can seem unstable, most of all where that element is among its competing phases.", "r²SCAN can give a metal moments that are too large, or that the real one lacks, and can choose the wrong order."], "structure": {"cell": {"a": 3.05, "c": 13.397}, "sites": [["V", "2d", "1/3", "2/3", 0.0764], ["Cr", "2d", "1/3", "2/3", 0.4258], ["In", "2d", "1/3", "2/3", 0.7497], ["C", "1a", 0, 0, 0], ["C", "1b", 0, 0, 0.5]], "relaxed_in": "r²SCAN", "starting_structure": "a calculated one from the Open Quantum Materials Database"}, "values": {"filled_shells": {"V 3d": {"electrons_per_atom": 3.9, "centre_eV": -2.46, "lower_mark_eV": -6.2, "upper_mark_eV": -0.4}, "Cr 3d": {"electrons_per_atom": 4.9, "centre_eV": -2.52, "lower_mark_eV": -6.0, "upper_mark_eV": -0.7}, "In 5s": {"electrons_per_atom": 1.1, "centre_eV": -5.95, "lower_mark_eV": -9.3, "upper_mark_eV": -2.2}, "In 5p": {"electrons_per_atom": 2.3, "centre_eV": -3.52, "lower_mark_eV": null, "upper_mark_eV": -1.1}, "C 2p": {"electrons_per_atom": 3.3, "centre_eV": -4.53, "lower_mark_eV": -6.0, "upper_mark_eV": -2.7}}, "states_at_the_fermi_level_per_eV_per_atom": 0.29, "mean_states_per_eV_per_atom_in_ranges_from_the_fermi_level": {"−1.5 to 0 eV": 0.59, "−0.3 to 0 eV": 0.3, "0 to 0.3 eV": 0.53, "0 to 1.5 eV": 0.73}, "shares_at_the_fermi_level_percent": {"V 3d": 70, "Cr 3d": 16, "In 5p": 9, "C 2p": 1, "In 5s": 1, "the rest": 3}, "states_at_the_fermi_level_per_eV_per_atom_of_its_element": {"V 3d": 0.8, "Cr 3d": 0.18, "In 5s": 0.007, "In 5p": 0.1, "C 2p": 0.015}}, "ground_state": {"method": "r²SCAN", "program": "our DFT code", "energy_above_hull_meV_per_atom": 71, "magnetic_order": "antiferromagnetic"}, "notes_on_the_results": {"notes": ["Part of In 5p lies far down, among the s bands, which pull its lower mark down to −8.0 eV, so that isn't given as a value.", "Within 1.5 eV of the Fermi level the density of states, per eV and atom and averaged over about 0.1 eV, is highest (1.19) at the upper end of that range. Within 1.5 eV of the Fermi level it is lowest (0.22) at −0.10 eV."]}, "run_times": {"this_property": ["Our DFT code, r²SCAN single point with density of states (16 atoms, 507 k-points, 1,875-point k-mesh for the density of states, spin-polarised): 59 s on 16 vCPUs (Intel Xeon)."]}}